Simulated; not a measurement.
{"formula": "Ca2La3NpN6", "space_group": "P-1", "property": "magnetic ground state among collinear orders", "method": {"name": "r²SCAN", "program": "dft", "known_error": "On compounds of Ce, Yb and the actinides in our tests, it told rightly whether a magnet has a net moment or is an antiferromagnet in 29 of 41, and gave moments to 30 of 43 that have no magnetic order."}, "notes": ["The moments are spins alone, and a site's is that within a sphere whose radius is about 0.4 of its atom's shortest bond.", "A label such as N1 counts that element's sites, in the structure's order.", "The values with spin–orbit coupling rest on a further run, with no atom moved and the spins started along c. All the others leave it out. A small change in an actinide's spin doesn't show that the coupling matters little.", "A partly filled 5f shell has several states in r²SCAN, and a calculation can end in one that is up to 0.1 eV per atom above the lowest, with another gap and another ranking of the magnetic orders. In our tests, r²SCAN's volumes for metals with moments on uranium, plutonium or americium ran from 6% too small to 15% too large. An order of the 5f electrons can distort a crystal far more here than it really does: in our tests it strained a cubic one by 3.5%.", "The moments on neptunium are the spins alone, without the orbital moment, which opposes the spin and is usually as large or larger. The real moments on neptunium, and their order, may be quite different, and in many such metals they vanish.", "r²SCAN can give a metal moments that are too large, or that the real one lacks, and can choose the wrong order."], "caution": "Some of these results are doubtful; see the notes after them.", "structure": {"cell": {"a": 6.21, "b": 6.286, "c": 6.295, "alpha": 70.46, "beta": 60.47, "gamma": 80.17}, "sites": [["Ca", "2i", 0.3301, 0.5, 0.839], ["La", "1a", 0, 0, 0], ["La", "2i", 0.3313, 0.001, 0.3303], ["Np", "1g", 0, 0.5, 0.5], ["N", "2i", 0.0012, 0.247, 0.2722], ["N", "2i", 0.2752, 0.2928, 0.5709], ["N", "2i", 0.3127, 0.7505, 0.1088]], "relaxed_in": "r²SCAN", "starting_structure": "a calculated one from the Alexandria database"}, "values": {"magnetic_order": "ferromagnetic", "kind_of_order_is_decided_in_this_method": false, "net_moment_μB_per_formula_unit": 2.0, "magnetisation_T": 0.12, "site_moments_μB": {"Np": 1.82, "N1": -0.03, "N2": -0.11, "N3": -0.03}, "with_spin_orbit": {"sizes_of_spin_moments_μB": {"Np": 1.66}, "net_spin_moment_μB_per_formula_unit": 1.88}, "without_it_on_the_same_k_points": {"sizes_of_spin_moments_μB": {"Np": 1.82}, "net_spin_moment_μB_per_formula_unit": 2.0}, "list_of_orders_from_another_structure_or_filling": [{"order": "parallel spins (1.4 μB on Np)", "energy_meV_per_magnetic_atom": 0}, {"order": "spins opposed in half of the Np–Np pairs at 6.19 Å, all at 6.22 Å and none at 6.26 Å (1.4 μB on Np)", "energy_meV_per_magnetic_atom": 1.1}, {"order": "spins opposed in all of the Np–Np pairs at 6.19 Å, none at 6.22 Å and none at 6.26 Å (1.3 μB on Np)", "energy_meV_per_magnetic_atom": 6.1}, {"order": "spins opposed in half of the Np–Np pairs at 6.19 Å, all at 6.22 Å and all at 6.26 Å (1.3 μB on Np)", "energy_meV_per_magnetic_atom": 6.3}]}, "ground_state": {"method": "r²SCAN", "program": "dft", "energy_above_hull_meV_per_atom": 39}, "notes_on_the_results": {"notes": ["By their coarse meshes of k-points, the list's energies can be several meV off.", "The runs in the list of orders had another structure, spin state or filling of the orbitals than the ground state, so their energies don't measure the coupling of its spins.", "The crystal's relaxation began in space group C2/m with 12 atoms in the primitive cell, and didn't keep that symmetry.", "The magnetic order is undecided, since the lowest states are too close to rank with confidence. One of them has opposed spins and no net moment, and the values are for another.", "This is the lowest state found from eight collinear starts. The list's distances and energies, per Np, are from rougher runs with fewer k-points, on the structure to which parallel spins first relaxed. With the two compared states relaxed and with the full k-points, the best other state lies 1.3 meV per Np higher. The list leaves out further states, from +6.9 up.", "Parallel spins gain 124 meV per Np by a distortion that changes the crystal's symmetry, to which an opposed order led, and the comparison allows for that. Much of that gain may come from another filling of the f orbitals, and not from the atoms' moves.", "It is a half-metal, with its gap in the minority spin. DFT can miss strong correlation in the 5f bands of neptunium, so the real states at the Fermi level may be quite different.", "The ground state's bands, in r²SCAN, touch or overlap only slightly, and that functional can close a real gap."]}}